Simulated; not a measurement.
{"formula": "ZrO2", "space_group": "Pca2_1", "property": "point defect", "of": {"defect": "interstitial P"}, "method": {"name": "DD-RSH-CAM supercell at one k-point, with the atoms relaxed from where r²SCAN left them after a search in PBEsol, and corrected for its size, with r²SCAN's changes of energy in a larger supercell of 192 atoms", "program": "VASP 6.6.1, with our DFT code for the band gap and the permittivities, and pydefect 0.10.1 for the correction", "known_error": "This sort of defect wasn't checked systematically, but donors' levels deeper than 0.1 eV were 0.4 eV from measured ones on average, and anion vacancies' 0.2 eV; those tests had no larger supercell and no relaxation in the hybrid. This method failed a later check on impurities of many sorts, though it would have passed without the cases in Ge. It missed 6 of 24 measured levels, and we allowed at most a fifth. With each missed one put at a band edge, it was off by 19% of the gap on average, and a guess of mid-gap by 28%. That leaves out 82 more, which it hadn't settled or hadn't been run for. Of the 17 in hosts other than Ge it missed 3, and was off by 14%, against that guess's 25%."}, "notes": ["Charges from +5 to −3 were calculated, in a supercell of 96 atoms whose images lie 10.6 Å apart. There, at one mean-value k-point, away from Γ, VASP relaxed 54 defect structures with PBEsol, and then, with r²SCAN, the best at each charge that the defect held. A relaxation stops, often at its first step in the second functional, once it is predicted to gain under 4 meV more in the first or 8 meV in the second, and that gain is counted. One that runs out of steps may have up to 50 meV left. The size correction (after Kumagai and Oba) uses a static permittivity of 22 to 28 by axis.", "Only its likeliest places were calculated, so a lower one may have been missed. Only the nearest neighbours are listed, so longer bonds may be left out.", "The remaining notes are on the crystal's structure and ground state.", "The gap in r²SCAN is typically 20 to 30% too narrow, by our tests."], "caution": "Some of these results are doubtful; see the notes after them.", "structure": {"cell": {"a": 5.287, "b": 5.073, "c": 5.098}, "sites": [["Zr", "4a", 0.0306, 0.2336, 0], ["O", "4a", 0.1342, 0.4323, 0.3582], ["O", "4a", 0.2294, 0.9637, 0.7512]], "relaxed_in": "r²SCAN", "starting_structure": "a calculated one from the Materials Project"}, "values": {"host_band_gap_eV": 6.44, "stable_charges": [5, 3, 1, -1, -3], "transition_levels": [{"charges": "+5/+3", "above_valence_band_eV": 3.36, "below_conduction_band_eV": 3.08}, {"charges": "+3/+1", "above_valence_band_eV": 4.1, "below_conduction_band_eV": 2.35}, {"charges": "+1/-1", "above_valence_band_eV": 4.62, "below_conduction_band_eV": 1.82}, {"charges": "-1/-3", "above_valence_band_eV": 4.66, "below_conduction_band_eV": 1.78}]}, "ground_state": {"method": "r²SCAN", "program": "our DFT code", "energy_above_hull_meV_per_atom": 17, "magnetic_order": "none"}, "notes_on_the_results": {"notes": ["VASP then relaxed the perfect cell and nine of the defect's structures in DD-RSH-CAM, on the same lattice. The perfect cell's atoms moved by up to 0.06 Å, which gained 0.17 eV, and the defect's structures were given the same moves beforehand. The valence-band top is the perfect cell's highest level, moved by r²SCAN's step from its k-point to the true top. The gap of 6.44 eV is DD-RSH-CAM's by our DFT code on r²SCAN's structure, plus the 0.04 eV by which relaxing widened it at the cell's k-point. DD-RSH-CAM's share of exact exchange falls from 100% at short range to 20% at long range, which is the inverse of the crystal's electronic permittivity, and is half way between at 0.3 Å. Where a band edge is made of d levels whose shell isn't full, DD-RSH-CAM's gap can be far too wide: by 1 to 3 eV in the monoxides from MnO to NiO (Liu et al., 2020, J. Phys.: Condens. Matter 32, 015502). In our tests it is 0.7 eV too wide in TiO₂, whose shell is empty, and in LiCoO₂, whose cobalt has no moment, it is 6.5 eV where HSE06 gives 4.2.", "With r²SCAN, VASP also relaxed the states that are stable or nearly so in a larger supercell, of 192 atoms whose images lie 14.4 Å apart, and corrected them likewise. That changed their energies by +0.44 eV at +5, +0.30 eV at +4, +0.12 eV at +3, +0.01 eV at +2, −0.03 eV at +1, −0.05 eV at 0, −0.06 eV at −1, −0.27 eV at −2 and −0.53 eV at −3. DD-RSH-CAM wasn't run in that cell, and its energies at those charges are given the same changes. A still larger cell might move a level by up to as much again, either way.", "As the Fermi level rises through the gap, the defect's charge goes from +5 to +3, then +1, then −1, then −3. (+5/+3) lies 3.36 eV above the valence-band top and 3.08 eV below the conduction-band bottom. It takes more than one electron at once (negative U), and there the charge +4 lies 1.03 eV higher. (+3/+1) lies 4.10 eV above the valence-band top and 2.35 eV below the conduction-band bottom. It takes more than one electron at once (negative U), and there the charge +2 lies 0.76 eV higher. (+1/−1) lies 4.62 eV above the valence-band top and 1.82 eV below the conduction-band bottom. It takes more than one electron at once (negative U), and there the charge 0 lies 0.67 eV higher. (−1/−3) lies 4.66 eV above the valence-band top and 1.78 eV below the conduction-band bottom. It takes more than one electron at once (negative U), and there the charge −2 lies 0.55 eV higher.", "Counting from the valence-band top, the study from r²SCAN's energies, in HSE06's gap of 5.5 eV, has (+5/+3) at 2.57 eV; (+3/+1) at 3.29 eV; (+1/−1) at 3.80 eV; (−1/−3) at 4.06 eV. That puts (+5/+3) 2.92 eV, (+3/+1) 2.20 eV, (+1/−1) 1.70 eV and (−1/−3) 1.43 eV below HSE06's conduction-band bottom.", "At a charge of −3, it has 6 Zr at 2.46 to 2.77 Å and 8 O at 2.50 to 2.92 Å, and 2 O atoms have moved 0.8 to 1.0 Å away from it. At a charge of −1, it has 1 O at 1.68 Å. At a charge of +1, it has 2 O at 1.64 Å. At a charge of +3, it has 3 O at 1.59 Å. At a charge of +5, it has 5 O at 1.57 to 1.67 Å.", "The defect's own relaxation in DD-RSH-CAM gained 0.22 eV at +5, 0.19 eV at +4, 0.14 eV at +3, 0.17 eV at +2, 0.15 eV at +1, 0.14 eV at 0, 0.12 eV at −1, 0.24 eV at −2 and 0.19 eV at −3.", "At a charge of +5 the correction for the cell's size is 2.4 eV. It takes the charge as a point, and hasn't been tested here at so high a charge, so what rests on that state is less sure than usual.", "The functionals r²SCAN, HSE06 and DD-RSH-CAM agree that this defect can turn positive (a donor level) or negative (an acceptor level), and that it is stable at a charge of +5, +3, +1, −1 and −3. A level counts here however deep it is, and needn't dope the crystal. Of the levels that can be compared, (+5/+3) differs most: r²SCAN, HSE06 and DD-RSH-CAM put it 47%, 48% and 52% of the way up their gaps, and differ by 5% of the gap. These results aren't independent: each hybrid starts from r²SCAN's structures and spins and tries no other charge, and r²SCAN takes HSE06's band edges.", "Across a series of dopants between the atoms in this crystal, r²SCAN and HSE06 agree on the trend of the levels that both give as values. Among 10 dopants, 40 pairs of those levels have the same charges and lie at least 5% of the gap apart in some functional, and both put 40 of these pairs in the same order. That leaves out any level that one of them doesn't settle, on which they may agree less. On whether a dopant can turn positive, negative, both or neither anywhere in the gap, they agree for 10 of the 10 whose stable charges both give. DD-RSH-CAM has too few of those levels to be compared.", "The remaining notes are on the crystal's structure and ground state.", "The crystal lies 17 meV per atom above another structure of this formula, a measured one (COD 2300296) in space group P2_1/c."]}, "run_times": {"this_property": ["Our DFT code, r²SCAN DFPT permittivity and Born charges with their ground state (12 atoms, 72 k-points, further k-points of its own for the field's response): 13 s on 16 vCPUs (Intel Xeon).", "Our DFT code, RPA@r²SCAN dielectric matrix at one q-point with its ground state (12 atoms, 4 k-points, 1,227 empty bands, 150 eV screening cutoff): 19 s on 16 vCPUs (AMD EPYC).", "Our DFT code, DD-RSH-CAM single point (12 atoms, 36 k-points): 30 s on 16 vCPUs (Intel Xeon).", "Our DFT code, DD-RSH-CAM's screened stand-in single point with band energies (12 atoms, 36 k-points, bands at 8 k-points): 47 s on 16 vCPUs (Intel Xeon).", "Our DFT code, r²SCAN single point (12 atoms, 72 k-points): 4 s on 4 vCPUs (AMD EPYC).", "Our DFT code, HSE06 single point with band energies (12 atoms, 36 k-points, bands at 8 k-points): 55 s on 16 vCPUs (Intel Xeon).", "Our DFT code, r²SCAN single point with band energies (12 atoms, 128 k-points, bands at 4 k-points): 6 s on 4 vCPUs (AMD EPYC).", "Our DFT code, r²SCAN DFPT Γ-point phonons, permittivity and Born charges with their ground state (12 atoms, 72 k-points, further k-points of its own for the field's response): 13 s on 16 vCPUs (AMD EPYC).", "pydefect, finite-size charge corrections, 75 runs: 2 to 4 s each on 4 vCPUs, summing to 3.9 min.", "Its runs, timed or not, include those on the perfect crystal, and the semilocal search for the defect's structures."]}}